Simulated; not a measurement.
{"formula": "CsRbAl2Br8", "space_group": "R-3", "property": "Bader charges", "method": {"name": "r²SCAN+rVV10, with Bader's analysis of the density", "program": "our DFT code", "known_error": "In our tests on over 100 crystals, our DFT code's and VASP's mean charges of an element differed by 0.01 e in the median, and by about 0.3 e at most, in perchlorates, where our DFT code's match a calculation with all the electrons."}, "notes": ["A Bader charge is not an oxidation state: in a salt it's usually smaller, and in an alloy it also counts how the atoms share the space.", "Our own script averages the atoms' charges, and gives any maximum of the density on a bond between two like atoms of a non-metal or metalloid to those atoms.", "The remaining notes are on the crystal's structure and ground state.", "The gap of a halide in r²SCAN+rVV10 is typically 25 to 35% too narrow, by our tests."], "values": {"mean_charges_e": {"Cs": 0.87, "Rb": 0.87, "Al": 2.36, "Br": -0.81}, "mean_basin_volumes_Å3": {"Cs": 39.5, "Rb": 30.6, "Al": 5.3, "Br": 43.7}}, "structure": {"cell": {"a": 7.122, "c": 29.514}, "sites": [["Cs", "3a", 0, 0, 0], ["Rb", "3b", 0, 0, 0.5], ["Al", "6c", 0, 0, 0.258], ["Br", "6c", 0, 0, 0.3361], ["Br", "18f", -0.0003, 0.4024, 0.4354]], "relaxed_in": "r²SCAN+rVV10", "starting_structure": "a calculated one from the Alexandria database"}, "ground_state": {"method": "r²SCAN+rVV10", "program": "our DFT code", "energy_above_hull_meV_per_atom": 7, "magnetic_order": "none"}, "run_times": {"this_property": ["Our DFT code, r²SCAN+rVV10 single point with Bader charges (12 atoms, 81 k-points): 37 s on 4 vCPUs (Intel Xeon)."]}}